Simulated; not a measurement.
{"material": "Fm-3m ErAs(100) on P6/mmm NbB₂(10-11)", "family": "joints between two conductors", "design": {"substrate": "NbB2", "film": "ErAs", "fit": 1}, "method": "One abrupt interface between two stoichiometric slabs in vacuum, at 0 K, with the film strained to the substrate. Indices are on the axes of each space group's standard setting. Each crystal was relaxed beforehand in r²SCAN+rVV10 in VASP. The learned potential PET-MAD ranked its faces and endings, and with D3 chose the arrangement, and but for magnetic metals and some other magnets set the film's thinning and inner displacements and each slab's far face, which DFT holds as they are. r²SCAN+rVV10 in our DFT code (PAW, 480 eV, dipole correction) relaxed up to 6 Å on each side of the interface, and the same atoms of each slab alone, for up to three pairs of endings. The values are those of the pair with the highest work of separation less the cost of its two cuts, which is the potential's less what the bare slabs gain in DFT.", "check_against_measurements": {"summary": "The works were compared with published values for 30 pairs. The 6 pairs of solid elements, whose values rest on estimated surface energies, were 0.27 J/m² off (root mean square), but the 24 of a metal on a carbide, nitride or boride, mostly measured as liquid drops and then raised by 28% (the median by which the solid metals' calculated surface energies exceed their liquids' measured surface tensions), were 1.3 J/m² too high on average, and their differences hardly beat predicting none (1.15 against 1.26 J/m²). The work functions of 41 faces, nearly all of elements, were 0.31 eV off, and 0.11 eV too low on average. Works between other compounds, and the distance, are unchecked. About a fifth of the library was added after this comparison: most of its magnets, ordered alloys and semimetals, every crystal of over 24 atoms, and those with Pr, Nd or a noble gas.", "properties": {"work of separation": {"bar": "missed, with an error in a change of 1.18 J/m², against a bar of 0.45 and 1.44 for predicting no change", "least_change_taken_as_resolved": "1.45 J/m²"}, "contact potential": {"bar": "missed, with an error in a change of 0.41 eV, against a bar of 0.30 and 0.82 for predicting no change", "least_change_taken_as_resolved": "0.45 eV"}}}, "known_limit": "Where our DFT code holds a lanthanide's 4f shell in the core, it uses pslibrary's PAW files with an added f projector. That projector was set by agreement with VASP, so a repeat in VASP isn't wholly independent.", "warnings": ["The 4f electrons of Er are held in the core, as for a trivalent atom, by pslibrary's PAW files with an added f projector that was set by agreement with VASP.", "Nothing tests how far the two crystals would react in time, or whether this interface could be grown. Other faces, endings or oxygen contents can give very different values."], "caution": "Some of these results are doubtful; see the notes after them.", "substrate": {"formula": "NbB2", "space_group": "P6/mmm", "lattice_lengths_A": [3.098, 3.098, 3.32], "face": "(10-11)", "cells_in_the_ending": 1, "outer_planes_before_relaxing": "B, Nb at 0.3 Å, B at 0.7 Å, B at 2.1 Å", "on_the_relaxed_bare_face": "each element's outermost atom lies at a depth of 0.0 Å for B and 0.4 Å for Nb", "bare_work_function_eV": 4.41}, "film": {"formula": "ErAs", "space_group": "Fm-3m", "lattice_lengths_A": [5.739, 5.739, 5.739], "face": "(100)", "cells_in_the_ending": 1, "outer_planes_before_relaxing": "ErAs, ErAs at 2.9 Å", "on_the_relaxed_bare_face": "each element's outermost atom lies at a depth of 0.0 Å for As and 0.2 Å for Er", "note": "The lattice lengths are the unstrained crystal's, and the bare levels the strained film's.", "bare_work_function_eV": 4.09}, "fit": "7 cells of ErAs(100) on 9 of NbB₂(10-11), with [013] along [1-210], in 119.0 Å² and 232 atoms; the film is strained by +3.1% and +0.2% in the plane and −0.2% along its normal", "values": {"work_of_separation_J_per_m2": 1.53, "shortest_distance_across_A": 2.18, "contact_potential_eV": -0.33}, "standard_errors": {"contact_potential_eV": 0.06}, "definitions": {"work_of_separation_J_per_m2": "The energy to part the interface into two relaxed slabs, with the film still strained.", "shortest_distance_across_A": "The shortest distance between an atom of the substrate and one of the film.", "contact_potential_eV": "The film's work function less the substrate's, on the bare faces that join.", "standard_errors": "Rough allowances for tied endings, a field in a slab, charge in r²SCAN's bands or a semimetal's gap on the k-mesh. They aren't statistical, and leave out the method's own error."}, "search": ["the learned potential PET-MAD, with D3's dispersion, relaxed 32 placings, and has a work of separation of 1.69 J/m² for this one", "NbB₂ ends, before relaxing and in one cell of its face, in B, Nb at 0.3 Å, B at 0.7 Å, B at 2.1 Å", "ErAs ends, before relaxing and in one cell of its face, in ErAs, ErAs at 2.9 Å", "the potential has no spin, and was given Y in place of Er"], "other_endings": [], "bonding": "shortest distance across 2.18 Å (As–B, the film's atom first); contacts within 1.17 times their covalent radii and 0.7 Å of both atoms' shortest: As–B 2.5 per nm² at 2.18–2.24 Å, Er–B 7.6 per nm² at 2.48–3.12 Å, As–Nb 5.9 per nm² at 2.88–3.31 Å, Er–Nb 5.9 per nm² at 3.09–3.49 Å", "structure": {"cell_A": [[-9.295, 0.0, 0.0], [1.549, -12.805, 0.0], [0.0, 0.0, 38.4]], "symbols": "B Nb B B Nb B B Nb B B Nb B B Nb B B Nb B B Nb B B Nb B B Nb B B Nb B B Nb B B Nb B B Nb B B Nb B B Nb B B Nb B B Nb B B Nb B B Nb B B Nb B B Nb B B Nb B B Nb B B Nb B B Nb B B Nb B B Nb B B Nb B B Nb B B Nb B B Nb B B Nb B B Nb B B Nb B B Nb B B Nb B B Nb B B Nb B B Nb B B Nb B B Nb B B Nb B B Nb B B Nb B B Nb B B Nb B B Nb B B Nb B B Nb B B Nb B B Nb B B Nb B B Nb B B Nb B Er As Er As Er As Er As Er As Er As Er As Er As Er As Er As Er As Er As Er As Er As Er As Er As Er As Er As Er As Er As Er As Er As Er As Er As Er As Er As Er As Er As Er As Er As Er As Er As Er As Er As Er As", "substrate_atoms": 162, "positions_from_the_learned_potential_A": [[-6.19, -6.62, 6.72], [-4.65, -8.41, 7.11], [-4.65, -5.99, 7.13], [-4.65, -4.9, 8.75], [-6.2, -6.73, 9.12], [-6.2, -4.32, 9.44], [-4.65, -7.46, 10.84], [-4.65, -5.04, 11.19], [-6.2, -6.91, 11.54], [-6.2, -5.79, 12.93], [-4.65, -7.65, 13.29], [-4.65, -5.24, 13.63], [-6.19, -8.39, 15.04], [-6.19, -5.97, 15.39], [-4.65, -7.83, 15.75], [-4.64, -6.73, 17.3], [-6.18, -8.59, 17.4], [-6.19, -6.14, 17.98], [-7.74, -2.35, 6.72], [-6.19, -4.15, 7.11], [-6.2, -1.72, 7.13], [-6.2, -0.63, 8.75], [-7.74, -2.46, 9.12], [-7.75, -0.05, 9.44], [-6.2, -3.19, 10.84], [-6.2, -0.78, 11.19], [-7.75, -2.64, 11.54], [-7.75, -1.52, 12.93], [-6.2, -3.38, 13.28], [-6.2, -0.98, 13.63], [-7.74, -4.12, 15.03], [-7.74, -1.7, 15.36], [-6.2, -3.56, 15.75], [-6.21, -2.47, 17.28], [-7.79, -4.25, 17.4], [-7.76, -1.84, 17.92], [-3.1, -6.62, 6.72], [-1.55, -8.41, 7.11], [-1.55, -5.99, 7.13], [-1.55, -4.9, 8.75], [-3.1, -6.73, 9.12], [-3.1, -4.32, 9.44], [-1.55, -7.46, 10.84], [-1.55, -5.04, 11.19], [-3.1, -6.91, 11.54], [-3.1, -5.79, 12.93], [-1.55, -7.65, 13.28], [-1.55, -5.24, 13.62], [-3.1, -8.39, 15.02], [-3.1, -5.98, 15.34], [-1.54, -7.81, 15.69], [-1.54, -6.67, 17.17], [-3.02, -8.54, 17.37], [-3.07, -6.16, 17.68], [-4.65, -2.35, 6.72], [-3.1, -4.15, 7.11], [-3.1, -1.72, 7.13], [-3.1, -0.63, 8.75], [-4.65, -2.46, 9.12], [-4.65, -0.05, 9.44], [-3.1, -3.19, 10.84], [-3.1, -0.78, 11.19], [-4.65, -2.64, 11.54], [-4.65, -1.52, 12.93], [-3.1, -3.39, 13.27], [-3.1, -0.97, 13.62], [-4.66, -4.12, 15.01], [-4.66, -1.72, 15.36], [-3.1, -3.54, 15.69], [-3.1, -2.43, 17.17], [-4.57, -4.31, 17.36], [-4.64, -1.94, 17.84], [-4.65, -10.89, 6.72], [-3.1, -12.68, 7.11], [-3.1, -10.26, 7.13], [-3.1, -9.16, 8.75], [-4.65, -11.0, 9.12], [-4.65, -8.59, 9.44], [-3.1, -11.73, 10.84], [-3.1, -9.31, 11.19], [-4.65, -11.18, 11.54], [-4.65, -10.06, 12.93], [-3.1, -11.92, 13.27], [-3.1, -9.51, 13.63], [-4.66, -12.66, 15.0], [-4.65, -10.25, 15.38], [-3.11, -12.09, 15.69], [-3.11, -10.98, 17.22], [-6.17, -0.06, 17.33], [-4.65, -10.51, 17.9], [0.0, -6.62, 6.72], [-7.74, -8.41, 7.11], [-7.74, -5.99, 7.13], [-7.74, -4.9, 8.75], [0.0, -6.73, 9.12], [0.0, -4.32, 9.44], [-7.75, -7.46, 10.84], [-7.74, -5.04, 11.19], [0.0, -6.91, 11.54], [-0.0, -5.79, 12.93], [-7.74, -7.65, 13.28], [-7.74, -5.24, 13.63], [0.01, -8.38, 15.03], [0.01, -5.96, 15.35], [-7.73, -7.81, 15.74], [-7.74, -6.7, 17.25], [-0.03, -8.52, 17.4], [0.0, -6.07, 17.67], [-1.55, -2.35, 6.72], [0.0, -4.15, 7.11], [0.0, -1.72, 7.13], [0.0, -0.63, 8.75], [-1.55, -2.46, 9.12], [-1.55, -0.05, 9.44], [-0.0, -3.19, 10.84], [0.0, -0.78, 11.19], [-1.55, -2.64, 11.54], [-1.55, -1.52, 12.93], [0.0, -3.39, 13.27], [0.0, -0.97, 13.62], [-1.55, -4.11, 15.0], [-1.55, -1.7, 15.33], [0.01, -3.53, 15.71], [-0.0, -2.4, 17.18], [-1.57, -4.25, 17.34], [-1.56, -1.84, 17.63], [-1.55, -10.89, 6.72], [0.0, -12.68, 7.11], [0.0, -10.26, 7.13], [0.0, -9.16, 8.75], [-1.55, -11.0, 9.12], [-1.55, -8.59, 9.44], [-0.0, -11.73, 10.84], [0.0, -9.31, 11.19], [-1.55, -11.18, 11.54], [-1.55, -10.06, 12.93], [0.0, -11.92, 13.27], [0.0, -9.51, 13.62], [-1.56, -12.65, 15.0], [-1.55, -10.24, 15.33], [0.0, -12.07, 15.69], [-0.0, -10.96, 17.18], [-3.11, -0.01, 17.33], [-1.55, -10.41, 17.62], [-7.74, -10.89, 6.72], [-6.19, -12.68, 7.11], [-6.2, -10.26, 7.13], [-6.2, -9.16, 8.75], [-7.74, -11.0, 9.12], [-7.75, -8.59, 9.44], [-6.2, -11.73, 10.84], [-6.2, -9.31, 11.19], [-7.75, -11.18, 11.54], [-7.75, -10.06, 12.93], [-6.2, -11.92, 13.28], [-6.19, -9.51, 13.64], [-7.74, -12.65, 15.01], [-7.74, -10.23, 15.36], [-6.21, -12.09, 15.73], [-6.21, -11.02, 17.26], [1.49, -12.79, 17.39], [-7.76, -10.36, 17.75], [-3.9, -7.26, 31.53], [-1.13, -8.17, 31.68], [-1.13, -8.17, 28.75], [-3.9, -7.26, 28.71], [-3.9, -7.26, 25.83], [-1.13, -8.18, 25.83], [-1.17, -8.19, 22.94], [-3.9, -7.25, 22.92], [-4.06, -7.08, 20.03], [-1.23, -8.19, 20.01], [-2.13, -10.92, 31.53], [0.64, -11.83, 31.68], [0.64, -11.83, 28.75], [-2.13, -10.92, 28.71], [-2.13, -10.92, 25.83], [0.64, -11.83, 25.83], [0.64, -11.86, 22.94], [-2.15, -10.94, 22.91], [-2.2, -10.84, 20.01], [0.64, -11.91, 20.09], [-1.91, -1.77, 31.53], [-8.43, -2.68, 31.68], [-8.43, -2.69, 28.75], [-1.91, -1.77, 28.71], [-1.9, -1.77, 25.83], [-8.43, -2.69, 25.83], [-8.42, -2.69, 22.93], [-1.91, -1.79, 22.94], [-1.84, -1.78, 20.08], [-8.37, -2.75, 20.01], [-0.14, -5.43, 31.53], [-6.66, -6.34, 31.68], [-6.66, -6.34, 28.75], [-0.14, -5.43, 28.71], [-0.13, -5.43, 25.83], [-6.66, -6.35, 25.83], [-6.66, -6.33, 22.97], [-0.15, -5.43, 22.98], [-0.18, -5.5, 20.16], [-6.75, -6.33, 20.14], [-7.66, -9.09, 31.53], [-4.89, -10.0, 31.68], [-4.89, -10.0, 28.75], [-7.66, -9.09, 28.71], [-7.66, -9.09, 25.83], [-4.89, -10.01, 25.83], [-4.89, -9.98, 22.93], [-7.67, -9.1, 23.01], [-7.79, -9.12, 20.25], [-4.99, -9.79, 19.9], [-5.89, -12.75, 31.53], [-4.67, -0.86, 31.68], [-4.67, -0.86, 28.75], [-5.89, -12.75, 28.71], [-5.89, -12.75, 25.83], [-4.67, -0.86, 25.83], [-4.67, -0.85, 22.94], [-5.86, -12.74, 22.95], [-5.96, -12.67, 20.14], [-4.7, -0.79, 19.71], [-5.67, -3.6, 31.53], [-2.9, -4.51, 31.68], [-2.9, -4.52, 28.75], [-5.67, -3.6, 28.71], [-5.67, -3.6, 25.83], [-2.9, -4.52, 25.83], [-2.91, -4.51, 22.93], [-5.65, -3.57, 22.95], [-5.74, -3.57, 20.12], [-2.95, -4.45, 19.87]], "relaxed_positions_A": [[-6.19, -6.62, 6.72], [-4.65, -8.41, 7.11], [-4.65, -5.99, 7.13], [-4.65, -4.9, 8.75], [-6.2, -6.73, 9.12], [-6.2, -4.32, 9.44], [-4.65, -7.46, 10.84], [-4.65, -5.04, 11.19], [-6.2, -6.91, 11.54], [-6.2, -5.79, 12.93], [-4.65, -7.64, 13.27], [-4.66, -5.23, 13.63], [-6.19, -8.35, 15.03], [-6.19, -5.92, 15.37], [-4.65, -7.79, 15.75], [-4.66, -6.68, 17.32], [-6.18, -8.52, 17.39], [-6.2, -6.12, 18.01], [-7.74, -2.35, 6.72], [-6.19, -4.15, 7.11], [-6.2, -1.72, 7.13], [-6.2, -0.63, 8.75], [-7.74, -2.46, 9.12], [-7.75, -0.05, 9.44], [-6.2, -3.19, 10.84], [-6.2, -0.78, 11.19], [-7.75, -2.64, 11.54], [-7.75, -1.52, 12.93], [-6.2, -3.38, 13.27], [-6.2, -0.96, 13.63], [-7.74, -4.08, 15.03], [-7.75, -1.65, 15.35], [-6.2, -3.53, 15.77], [-6.21, -2.41, 17.27], [-7.78, -4.18, 17.4], [-7.77, -1.81, 17.92], [-3.1, -6.62, 6.72], [-1.55, -8.41, 7.11], [-1.55, -5.99, 7.13], [-1.55, -4.9, 8.75], [-3.1, -6.73, 9.12], [-3.1, -4.32, 9.44], [-1.55, -7.46, 10.84], [-1.55, -5.04, 11.19], [-3.1, -6.91, 11.54], [-3.1, -5.79, 12.93], [-1.55, -7.64, 13.27], [-1.55, -5.23, 13.63], [-3.1, -8.35, 15.02], [-3.1, -5.95, 15.33], [-1.54, -7.79, 15.7], [-1.54, -6.63, 17.19], [-3.05, -8.5, 17.34], [-3.08, -6.12, 17.68], [-4.65, -2.35, 6.72], [-3.1, -4.15, 7.11], [-3.1, -1.72, 7.13], [-3.1, -0.63, 8.75], [-4.65, -2.46, 9.12], [-4.65, -0.05, 9.44], [-3.1, -3.19, 10.84], [-3.1, -0.78, 11.19], [-4.65, -2.64, 11.54], [-4.65, -1.52, 12.93], [-3.1, -3.37, 13.26], [-3.1, -0.96, 13.63], [-4.65, -4.09, 15.02], [-4.66, -1.68, 15.33], [-3.1, -3.52, 15.7], [-3.11, -2.38, 17.18], [-4.58, -4.25, 17.37], [-4.65, -1.88, 17.84], [-4.65, -10.89, 6.72], [-3.1, -12.68, 7.11], [-3.1, -10.26, 7.13], [-3.1, -9.16, 8.75], [-4.65, -11.0, 9.12], [-4.65, -8.59, 9.44], [-3.1, -11.73, 10.84], [-3.1, -9.31, 11.19], [-4.65, -11.18, 11.54], [-4.65, -10.06, 12.93], [-3.1, -11.91, 13.26], [-3.11, -9.49, 13.63], [-4.65, -12.62, 15.01], [-4.65, -10.21, 15.35], [-3.11, -12.06, 15.71], [-3.12, -10.92, 17.22], [-6.17, 0.01, 17.35], [-4.66, -10.44, 17.9], [0.0, -6.62, 6.72], [-7.74, -8.41, 7.11], [-7.74, -5.99, 7.13], [-7.74, -4.9, 8.75], [0.0, -6.73, 9.12], [0.0, -4.32, 9.44], [-7.75, -7.46, 10.84], [-7.74, -5.04, 11.19], [0.0, -6.91, 11.54], [0.0, -5.79, 12.93], [-7.75, -7.63, 13.27], [-7.74, -5.22, 13.63], [0.01, -8.35, 15.03], [0.01, -5.92, 15.36], [-7.73, -7.78, 15.75], [-7.74, -6.65, 17.26], [-0.04, -8.48, 17.41], [0.0, -6.03, 17.68], [-1.55, -2.35, 6.72], [0.0, -4.15, 7.11], [0.0, -1.72, 7.13], [0.0, -0.63, 8.75], [-1.55, -2.46, 9.12], [-1.55, -0.05, 9.44], [0.0, -3.19, 10.84], [0.0, -0.78, 11.19], [-1.55, -2.64, 11.54], [-1.55, -1.52, 12.93], [0.0, -3.37, 13.27], [0.0, -0.95, 13.62], [-1.55, -4.08, 15.02], [-1.55, -1.66, 15.34], [0.01, -3.51, 15.72], [-0.01, -2.36, 17.2], [-1.58, -4.21, 17.37], [-1.57, -1.79, 17.64], [-1.55, -10.89, 6.72], [0.0, -12.68, 7.11], [0.0, -10.26, 7.13], [0.0, -9.16, 8.75], [-1.55, -11.0, 9.12], [-1.55, -8.59, 9.44], [0.0, -11.73, 10.84], [0.0, -9.31, 11.19], [-1.55, -11.18, 11.54], [-1.55, -10.06, 12.93], [0.0, -11.91, 13.26], [-0.0, -9.49, 13.62], [-1.56, -12.62, 15.01], [-1.55, -10.22, 15.34], [0.0, -12.05, 15.7], [-0.01, -10.9, 17.18], [-3.12, 0.04, 17.34], [-1.56, -10.37, 17.64], [-7.74, -10.89, 6.72], [-6.19, -12.68, 7.11], [-6.2, -10.26, 7.13], [-6.2, -9.16, 8.75], [-7.74, -11.0, 9.12], [-7.75, -8.59, 9.44], [-6.2, -11.73, 10.84], [-6.2, -9.31, 11.19], [-7.75, -11.18, 11.54], [-7.75, -10.06, 12.93], [-6.2, -11.9, 13.27], [-6.2, -9.49, 13.63], [-7.75, -12.62, 15.02], [-7.74, -10.19, 15.36], [-6.21, -12.06, 15.75], [-6.21, -10.95, 17.25], [1.49, -12.73, 17.4], [-7.76, -10.3, 17.74], [-3.88, -7.23, 31.48], [-1.11, -8.15, 31.63], [-1.11, -8.15, 28.7], [-3.88, -7.23, 28.66], [-3.88, -7.24, 25.78], [-1.11, -8.15, 25.78], [-1.14, -8.16, 22.94], [-3.88, -7.22, 22.91], [-4.06, -7.06, 20.06], [-1.17, -8.15, 20.04], [-2.11, -10.89, 31.48], [0.66, -11.8, 31.63], [0.66, -11.81, 28.7], [-2.11, -10.89, 28.66], [-2.11, -10.89, 25.78], [0.66, -11.81, 25.78], [0.64, -11.83, 22.94], [-2.13, -10.9, 22.9], [-2.2, -10.78, 20.04], [0.66, -11.89, 20.09], [-1.89, -1.74, 31.48], [-8.42, -2.66, 31.63], [-8.42, -2.66, 28.7], [-1.89, -1.75, 28.66], [-1.89, -1.75, 25.78], [-8.42, -2.66, 25.78], [-8.41, -2.67, 22.96], [-1.9, -1.76, 22.93], [-1.84, -1.75, 20.11], [-8.38, -2.74, 20.05], [-0.12, -5.4, 31.48], [-6.65, -6.32, 31.63], [-6.65, -6.32, 28.7], [-0.12, -5.4, 28.66], [-0.12, -5.41, 25.78], [-6.65, -6.32, 25.78], [-6.64, -6.31, 22.98], [-0.14, -5.4, 22.97], [-0.16, -5.48, 20.2], [-6.74, -6.3, 20.18], [-7.64, -9.06, 31.48], [-4.88, -9.98, 31.63], [-4.88, -9.98, 28.7], [-7.64, -9.06, 28.66], [-7.64, -9.06, 25.78], [-4.88, -9.98, 25.78], [-4.87, -9.96, 22.94], [-7.66, -9.08, 22.99], [-7.76, -9.09, 20.25], [-4.98, -9.79, 19.96], [-5.87, -12.72, 31.48], [-4.65, -0.83, 31.63], [-4.65, -0.83, 28.7], [-5.87, -12.72, 28.66], [-5.87, -12.72, 25.78], [-4.65, -0.83, 25.78], [-4.65, -0.82, 22.97], [-5.85, -12.73, 22.94], [-5.96, -12.67, 20.18], [-4.69, -0.73, 19.74], [-5.65, -3.57, 31.48], [-2.88, -4.49, 31.63], [-2.88, -4.49, 28.7], [-5.65, -3.58, 28.66], [-5.65, -3.58, 25.78], [-2.88, -4.49, 25.78], [-2.89, -4.48, 22.94], [-5.62, -3.55, 22.94], [-5.73, -3.53, 20.15], [-2.94, -4.42, 19.9]], "largest_force_eV_per_A": 0.017}, "notes_on_the_results": {"warnings": ["ErAs has few states at its Fermi level, which its faces, strain or doping can therefore move, and it's calculated without spin–orbit coupling. On this k-mesh its slab shows a gap of 0.12 eV, within which that level is unsure, and the standard errors allow half of it."]}, "run_times": ["structure search with the learned potential PET-MAD and D3 (232 atoms): 272 s on 16 vCPUs (AMD EPYC).", "r²SCAN+rVV10 relaxation of a slab in our DFT code, 3 runs (70 to 232 atoms): 127 to 654 s each on 16 vCPUs (AMD EPYC).", "r²SCAN+rVV10 single point of a slab in our DFT code (232 atoms): 403 s on 60 vCPUs (AMD EPYC).", "r²SCAN+rVV10 single point of a slab in our DFT code, 2 runs (70 to 162 atoms): 256 to 318 s each on 16 vCPUs (AMD EPYC)."]}